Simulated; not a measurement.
{"formula": "Sc2Pt4GaAl", "space_group": "P-3m1", "property": "surface energy and work function", "of": {"face": "(1 0 -1 0)", "terminations": ["ScPt2, with ScPt2 at 1.23 Å beneath it as cut", "GaAl, with ScPt2 at 1.23 Å beneath it as cut"]}, "method": {"name": "r²SCAN on a slab", "program": "dft", "known_error": "In our r²SCAN tests, work functions were 0.2 eV too low on average and up to 0.7 (37 faces of 16 crystals), and five elements' mean surface energies within 21% of measurement; compounds' are untested."}, "notes": ["The surface stress is rough: in our test on one face of a metal, it went from 0.8 to 1.9 N/m with the mesh and the thickness.", "The slab's two sides differ, so its energy and stress are their means, and any pair of numbers is in the order of the terminations.", "The slab is bare and stoichiometric. A learned potential (PET-OMat) chose its cut and starting positions, from which r²SCAN relaxed it, with its middle held. A reconstruction may have been missed, and no other thickness was tried.", "The values leave out spin–orbit coupling."], "structure": {"cell": {"a": 4.247, "c": 8.71}, "sites": [["Sc", "2d", "1/3", "2/3", 0.2489], ["Pt", "2d", "1/3", "2/3", 0.5886], ["Pt", "2d", "1/3", "2/3", 0.9096], ["Ga", "1a", 0, 0, 0], ["Al", "1b", 0, 0, 0.5]], "relaxed_in": "r²SCAN", "starting_structure": "a calculated one from the Open Quantum Materials Database", "slab": {"atoms": 24, "thickness_A": 11.0, "surface_cell": {"a": 4.25, "b": 8.71, "gamma": 90.0}}}, "values": {"mean_surface_energy_J_per_m2": 1.68, "work_function_eV": [4.06, 4.07], "mean_tensile_surface_stress_averaged_over_directions_N_per_m": 0.5, "outer_atoms_move_out_from_slab_middle_A": [{"Sc": -0.3, "Pt": -0.15}, {"Ga": -0.07, "Al": -0.16}]}, "ground_state": {"method": "r²SCAN", "program": "dft", "energy_above_hull_meV_per_atom": 15, "magnetic_order": "none"}, "notes_on_the_results": {"notes": ["The cut breaks 10.8 Sc–Pt (2.81 to 2.83 Å), 8.1 Pt–Al (2.57 Å), 8.1 Pt–Ga (2.58 Å), 8.1 Sc–Al (3.29 Å), 8.1 Sc–Ga (3.27 Å) and 5.4 Pt–Pt (2.90 to 2.91 Å) bonds per nm², for the two new faces together.", "Another cut of this face gives 1.67 J/m², as the mean of its two sides.", "Another cut of this face gives 1.71 J/m²."]}, "run_times": {"this_property": ["The learned potential PET-OMat, first guess at the structure, which DFT may not use (8 atoms): 6 s on 4 vCPUs (Intel Xeon).", "The learned potential PET-OMat, screening and relaxations of candidate slabs, 4 runs (at most 112 atoms): from 23 s (1 face) to 3.9 min (12 faces) on 16 vCPUs, summing to 6.2 min.", "r²SCAN relaxation in a fixed cell, 7 runs (cell with vacuum): from 23 s (16 atoms, 81 k-points, 4 steps) to 3.4 min (48 atoms, 25 k-points, 5 steps) on 16 vCPUs, summing to 12 min.", "r²SCAN single point, 13 runs: from 10 s (16 atoms, 169 k-points, cell with vacuum) to 3.2 min (48 atoms, 52 k-points, cell with vacuum) on 16 vCPUs, summing to 16 min.", "r²SCAN single point (8 atoms, 1,352 k-points): 31 s on 4 vCPUs (Intel Xeon).", "Together these used 9.3 vCPU-hours.", "These runs were for 7 cuts of its faces together."]}}